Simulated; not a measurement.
{"formula": "Mn3FeRh2As3", "space_group": "Amm2", "property": "magnetic ground state among collinear orders", "method": {"name": "r²SCAN", "program": "dft", "known_error": "On metals of V to Ni other than oxides and halides in our tests, it told rightly whether a magnet has a net moment or is an antiferromagnet in 82 of 96, made strong magnets' net moments 14% too large on average, and gave moments to 13 of 22 that have no magnetic order. Its competing phases and elements may have used any of our builds. Put on one zero, their energies agreed within 0.13 meV per atom in nine of ten, but about one magnetic run in fifty ended in another state."}, "notes": ["The moments are spins alone, and a site's is that within a sphere whose radius is about 0.4 of its atom's shortest bond.", "A label such as Mn1 counts that element's sites, in the structure's order.", "Moments that are too large can reverse the polarisation's sign, as they do in iron.", "r²SCAN puts the magnetic metals Cr, Fe and Co too low in energy beside many of their compounds, so one that has been made can seem unstable, most of all where that element is among its competing phases.", "In our tests r²SCAN made most magnetic metals' net moments too large, a few by over half. A weak moment can be several times too large, and even a large one may not be real.", "r²SCAN's large moments on Mn made several metals' volumes over 5% too large in our tests."], "caution": "Some of these results are doubtful; see the notes after them.", "values": {"magnetic_order": "ferrimagnetic", "kind_of_order_is_decided_in_this_method": true, "net_moment_μB_per_formula_unit": 9.31, "magnetisation_T": 0.81, "site_moments_μB": {"Mn1": 3.99, "Mn2": 3.89, "Fe": -2.54, "As1": -0.05, "As2": -0.06}, "spin_polarisation_at_fermi_level_percent": -12, "list_of_orders": [{"order": "the ground state's order (spins opposed in all of the Fe–Mn1 pairs at 2.86 Å, all of the Fe–Mn2 pairs at 2.99 Å and none of the Mn1–Mn2 pairs at 3.35 Å)", "energy_meV_per_magnetic_atom": -41}, {"order": "parallel spins (2.0 μB on Fe)", "energy_meV_per_magnetic_atom": 0}, {"order": "spins opposed in none of the Fe–Mn1 pairs at 2.86 Å, all of the Fe–Mn2 pairs at 2.99 Å and all of the Mn1–Mn2 pairs at 3.35 Å", "energy_meV_per_magnetic_atom": 8.4}]}, "structure": {"cell": {"a": 3.683, "b": 11.231, "c": 6.446}, "sites": [["Mn", "2a", 0, 0, 0], ["Mn", "4d", 0, 0.2067, 0.4036], ["Fe", "2b", 0.5, 0, 0.3399], ["Rh", "4e", 0.5, 0.1293, 0.734], ["As", "2a", 0, 0, 0.5895], ["As", "4e", 0.5, 0.1648, 0.1115]], "relaxed_in": "r²SCAN", "starting_structure": "a calculated one, made by putting other elements into a structure from the Materials Project or the Crystallography Open Database and relaxing it with the learned potential PET-OMat"}, "ground_state": {"method": "r²SCAN", "program": "dft", "energy_above_hull_meV_per_atom": 23}, "notes_on_the_results": {"notes": ["By their coarse meshes of k-points, the list's energies can be several meV off.", "The polarisation is averaged over about 0.1 eV, and is negative since it favours the minority spin.", "Spins are opposed in all of the Fe–Mn1 pairs at 2.86 Å and in all of the Fe–Mn2 pairs at 2.99 Å.", "This is the lowest state found from 23 collinear starts. The list's distances and energies, per Mn or Fe atom, are from rougher runs with fewer k-points, on one structure close to the final one. With the two compared states relaxed and with the full k-points, this state lies 4.6 meV per Mn or Fe atom below parallel spins. The list leaves out further states, from +32 up."]}}